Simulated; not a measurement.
{"formula": "EuMg2Sb2", "space_group": "P-3m1", "property": "relaxed structure and ground state", "method": {"name": "r²SCAN", "program": "ABINIT 10.8.3", "in_general": "The crystal is relaxed with density functional theory in ABINIT, a plane-wave PAW code, using r²SCAN, a meta-GGA functional, with spin. DFT starts from a learned potential's guess (PET-MAD or PET-OMat) where that lies near the starting structure, and from the starting structure too where the guess goes far. A few collinear magnetic orders are tried wherever a moment survives, and the relaxation keeps the starting symmetry unless such an order lowers it. All this is at 0 K, for perfectly ordered crystals, without zero-point energy, spin–orbit coupling, a Hubbard U or long-range dispersion forces. ABINIT's PAW files are the JTH set, which was made with PBE.", "caveats": ["r²SCAN can make the volume of a compound of divalent Eu 5% too small. It also binds trivalent Eu too weakly, by about 0.6 eV for each Eu atom beyond its usual error, in our test against measurement."]}, "notes": ["r²SCAN can make the volume of a compound of divalent Eu 5% too small. It also binds trivalent Eu too weakly, by about 0.6 eV for each Eu atom beyond its usual error, in our test against measurement."], "caution": "Some of these results are doubtful; see the notes after them.", "structure": {"cell": {"a": 4.701, "c": 7.661}, "sites": [["Eu", "1a", 0, 0, 0], ["Mg", "2d", "1/3", "2/3", 0.3688], ["Sb", "2d", "1/3", "2/3", 0.7486]], "relaxed_in": "r²SCAN", "starting_structure": "a measured one from the Crystallography Open Database", "before_relaxation": {"space_group": "P-3m1", "cell": {"a": 4.695, "c": 7.724}, "sites": [["Eu", "1a", 0, 0, 0], ["Mg", "2d", "1/3", "2/3", 0.3692], ["Sb", "2d", "1/3", "2/3", 0.7471]]}}, "values": {"volume_Å3_per_atom": 29.33, "density_g_per_cm3": 5.03, "band_gap_eV": 0.0, "magnetic_order": "ferromagnetic", "net_spin_moment_μB_per_formula_unit": 7.0, "largest_atomic_spin_moment_μB": 6.87}, "measured": ["Measured at an unlisted temperature: a = 4.695 Å and c = 7.724 Å (Zeitschrift für Naturforschung B 57, 1270, 2002; COD 7222675). The relaxed volume is 0.6% smaller. In the measured cell, the relaxed fractional coordinates put every atom within 0.02 Å of its measured place."], "notes_on_the_results": {"notes": ["Relaxed EuMg₂Sb₂: space group P-3m1, 5 atoms in the primitive cell, 29.33 Å³ per atom, 5.03 g/cm³", "Neighbours: Eu has 6 Sb at 3.33 Å and 6 Mg at 3.92 Å. Mg has 4 Sb (3 at 2.86 and 1 at 2.91 Å), 3 Mg at 3.38 Å and 3 Eu at 3.92 Å. Sb has 4 Mg (3 at 2.86 and 1 at 2.91 Å) and 3 Eu at 3.33 Å.", "Magnetism: undecided, since the lowest states are too close to rank with confidence. One has opposed spins and no net moment, and the results here are for another, which is ferromagnetic, with a net moment of 7.00 μB per formula unit (μ₀M = 0.556 T). The moments within atomic spheres, whose radii are about 0.4 of each atom's shortest bond and so grow with it, are Eu 6.87, Sb −0.03 μB.", "This is the lowest state found from five collinear starts. On the structure relaxed from parallel spins, rougher runs with fewer k-points give the states these energies in meV per Eu, by the share of Eu–Eu pairs that are opposed: parallel, 0; none at 4.70 Å and all at 7.66 Å, +1.4; 2/3 at 4.70 Å and none at 7.66 Å, +13.1; 2/3 at 4.70 Å and half at 7.66 Å, +13.6. With the full k-points, and relaxed only where that promised a gain, the best other state lies 0.5 meV per Eu higher. The list leaves out further states, from +14.6 up.", "Band gap (r²SCAN): none, as the valence and conduction bands overlap, by at least 0.17 eV. The density of states at the Fermi level, averaged over about 0.1 eV, is 0.16 per eV per atom. Its spin polarisation is 100%, in favour of the majority spin. It is a half-metal: the minority spin has a gap of 1.23 eV, with the Fermi level 1.02 eV above the gap's lower edge. But r²SCAN puts europium's filled 4f states too high, which often closes a gap, and makes what is said of the two spins unreliable. The electrons here nearly fill whole bands, so the real crystal may well be a semiconductor."], "on_the_method": {"caveats": ["The density of states at the Fermi level, averaged over about 0.1 eV, is 0.16 per eV per atom. Its spin polarisation is 100%, in favour of the majority spin. It is a half-metal: the minority spin has a gap of 1.23 eV, with the Fermi level 1.02 eV above the gap's lower edge. But r²SCAN puts europium's filled 4f states too high, which often closes a gap, and makes what is said of the two spins unreliable."]}}, "run_times": {"this_calculation": ["ABINIT, r²SCAN single point, 9 runs (spin-polarised): from 4.8 min (5 atoms, 36 k-points, light settings) to 5.3 h (20 atoms, 48 k-points, light settings) on 16 vCPUs, summing to 19 h.", "The learned potential PET-OMat, finite-difference Hessian to precondition DFT's relaxation (5 atoms): 9 s on 4 vCPUs (AMD EPYC).", "ABINIT, r²SCAN relaxation (5 atoms, 196 k-points, spin-polarised, 3 steps): 20 min on 16 vCPUs (AMD EPYC).", "ABINIT, r²SCAN single point with band energies (5 atoms, 450 k-points, bands at 461 k-points, spin-polarised): 19 min on 16 vCPUs (AMD EPYC).", "Together these used 314 vCPU-hours."]}}